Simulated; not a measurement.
{"material": "amorphous Si oxynitride with 69% N", "nominal_atomic_percent": {"N": 41.26, "O": 18.54, "Si": 40.21}, "how_its_cells_were_made": "The learned potential PET-MAD-S 1.6 cooled 6 melts of about 102 atoms (starting temperature 3600 to 4400 K) at 78 to 97 K/ps, with its pressure corrected to DFT's, to 45% of their starting temperature, and then to 300 K in a few ps. VASP, in r²SCAN+rVV10 without spin, then relaxed each glass's atoms and volume at 0 K. Springs kept the hot anions from pairing. So fast a quench leaves more disorder than a real glass has, and the composition may really crystallise or unmix.", "cells": 6, "density": {"method": "The volume that VASP's r²SCAN+rVV10 gave after the learned potential's quench.", "known_error": "It was 4% from the measured density (root mean square) in 45 oxide glasses and dense films.", "g_per_cm3": 2.83}, "thermal_conductivity": {"method": "Calculated by the harmonic theory of Allen and Feldman, in r²SCAN+rVV10 without spin, by our plane-wave PAW DFT code. That relaxed each cell's atoms again at its volume, to 0.003 eV/Å, and found its force constants by perturbation theory, at 500 eV and Γ. They were interpolated to 4×4×4 wavevectors, with the long-ranged forces of the Born charges. A mode's diffusivity sums its couplings to the others by the heat flux, and we gave that sum's delta function a Gaussian's standard deviation of 1.7 to 1.8 meV, which is four spacings of the lower half of the modes. The modes have Bose–Einstein statistics, and the structure is frozen at every temperature. Anharmonicity, the long free paths of sound waves, any electrons' heat and a film's interfaces are left out.", "known_error": "It usually reads low, and it failed its check on films. For about 55 bulk oxide glasses at room temperature, it gave a median 0.8 of the measured value, and 0.65 to 1.1 for eight in ten. About a quarter of those were measured as diffusivities, which we multiplied by our own heat capacities. For 19 oxide and nitride films the median was 0.8 too, but that range was 0.5 to 1.6, and it predicted the changes between one laboratory's films no better than assuming none. In–Zn and In–Ga–Zn oxides read 0.45 to 0.75, and no oxide of Hf or Zr could be checked. Other temperatures are nearly unchecked, and the cold values can be much lower still, as Si₃N₄'s was at 100 K.", "numerical_tests": "In tests on three to fourteen oxide cells each, other k-points, a higher cutoff or HSE06 moved the value at 300 K by under 2%. Twice the atoms moved Al₂O₃'s by 2%, and SiO₂'s by −1 ± 8%. VASP's force constants, with our own sum, agreed within 3% in two cells.", "cautions": ["Some of these results are doubtful; see the notes after them."], "at_300_k_w_per_m_k": 1.23, "its_standard_error_over_the_cells": 0.05, "by_cell_at_300_k_w_per_m_k": {"1": 1.21, "2": 1.23, "3": 1.24, "4": 1.35, "5": 1.03, "6": 1.31}, "thermal_diffusivity_at_300_k_mm2_per_s": 0.623, "by_temperature_w_per_m_k": {"100 K": 0.456, "150 K": 0.73, "200 K": 0.943, "250 K": 1.1, "300 K": 1.23, "400 K": 1.4, "500 K": 1.5, "600 K": 1.56}, "notes_on_the_results": {"cautions": ["In every cell, halving or doubling the Gaussian changes the value at 100 K by 10 to 15%."]}}, "minimum_thermal_conductivity": {"method": "Cahill and Pohl's formula, for comparison, with the speeds of sound from Voigt's averages of VASP's r²SCAN+rVV10 elastic constants. For those a learned potential proposed how the ions follow a strain.", "known_error": "For about 75 oxides and nitrides, the value at 300 K was a median 1.0 times the measured one, and 0.7 to 1.6 for eight in ten. Such cells' Young's moduli average about a fifth under the measured ones, so the speeds are probably a tenth low.", "longitudinal_and_transverse_speeds_km_per_s": [9.05, 5.23], "at_300_k_w_per_m_k": 1.5, "at_high_temperature_w_per_m_k": 2.1}, "thermodynamics": {"method": "Our harmonic sums over the same r²SCAN+rVV10 modes of our DFT code, at constant volume.", "known_error": "They weren't checked against measurements. They leave out anharmonicity, expansion, the glass transition and the configurational entropy.", "heat_capacity_j_per_g_k": {"100 K": 0.178, "150 K": 0.328, "200 K": 0.468, "250 K": 0.59, "300 K": 0.695, "400 K": 0.853, "500 K": 0.958, "600 K": 1.03}, "vibrational_entropy_at_300_k_j_per_k_and_mole_of_atoms": 10.7, "zero_point_energy_mev_per_atom": 110.0}, "vibrations": {"method": "Our sums over the same harmonic r²SCAN+rVV10 modes and Allen–Feldman diffusivities of our DFT code, with the cells pooled. A participation ratio is 1 where all atoms share a mode's energy equally.", "known_error": "They weren't checked against measurements. In four cells of various glasses, VASP's wavenumbers agreed within about 5 cm⁻¹ (root mean square). So small a cell describes the lowest band poorly, and overstates a localised mode's participation ratio.", "columns": ["per cent of the modes", "their mean diffusivity in mm²/s", "per cent of the conductivity at 300 K", "their mean participation ratio at Γ", "per cent of the infrared intensity at Γ, by the Born charges of every cell"], "by_wavenumber_per_cm": {"0 to 100": [1.3, 2.209, 7.9, 0.24, 0.0], "100 to 200": [8.0, 0.922, 20.2, 0.44, 0.3], "200 to 300": [11.7, 0.737, 22.1, 0.48, 1.0], "300 to 400": [13.4, 0.665, 20.4, 0.5, 2.9], "400 to 500": [11.9, 0.536, 12.8, 0.47, 6.4], "500 to 600": [7.6, 0.473, 6.0, 0.44, 5.0], "600 to 700": [8.1, 0.388, 4.3, 0.37, 5.8], "700 to 800": [8.9, 0.243, 2.3, 0.31, 13.2], "800 to 900": [8.5, 0.211, 1.5, 0.24, 24.0], "900 to 1000": [8.1, 0.241, 1.3, 0.22, 21.1], "1000 to 1100": [6.8, 0.269, 0.9, 0.19, 12.2], "1100 to 1200": [4.2, 0.232, 0.4, 0.12, 5.8], "1200 to 1300": [1.1, 0.083, 0.0, 0.03, 1.4], "1300 to 1400": [0.4, 0.029, 0.0, 0.02, 0.9]}}, "dielectric_response": {"method": "Perturbation theory in r²SCAN+rVV10 by our DFT code, on a shifted 2×2×2 mesh, with the ions' part from the harmonic modes at Γ. One soft mode can dominate that part in a cell, so these are medians over every cell.", "known_error": "These weren't themselves checked against measurements. In 356 oxide cells both constants were a median 2% above those of a method in VASP, whose static constant erred by about 25% against measured oxides. That one was 1.6 to 1.8 times too high for five of nine films with much La or Zr, and only 0.4 to 0.6 of the four highest measured constants, those of Nb₂O₅, SrTa₂O₆, LaLuO₃ and a bismuth borate.", "electronic_dielectric_constant": 3.43, "static_dielectric_constant": 6.78, "mean_born_charges_e": {"N": -2.29, "O": -1.94, "Si": 3.24}}, "run_times": ["r²SCAN+rVV10 relaxation, perturbation theory with a field and Allen–Feldman sums in our DFT code, 6 runs (102 atoms): 297 to 494 s each on 16 vCPUs (AMD EPYC)."]}